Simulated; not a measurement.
{"formula": "LiF", "space_group": "Fm-3m", "property": "sound speeds, the Debye temperature, and rough estimates of the thermal conductivity", "method": {"name": "Christoffel's equation for sound, starting from the crystal as relaxed in BLYP", "program": "dft", "run_in": "BLYP", "by_quantity": ["Debye temperature, longitudinal speed of sound, transverse speed of sound: BLYP, from the elastic constants"], "in_general": "The elastic constants, from strained cells in the ground state's own method, give the speeds and the Debye temperature. Cahill's model gives the conductivity of a glass, and Slack's formula a rough one for the crystal, with no scattering calculated and the anharmonicity guessed from Poisson's ratio. In our test on 51 measured crystals, with r²SCAN's elastic constants, Slack's was typically off by a factor of 2.6, either way. The ground state's own program gives the stresses. Our own scripts fit the elastic constants to them, and apply the published formulas."}, "values": {"longitudinal_sound_speed_of_a_polycrystal_in_km/s": 7.01, "shear_sound_speed_of_a_polycrystal_in_km/s": 4.15, "Debye_mean_of_the_sound_speeds_in_km/s": 4.53, "highest_sound_speed_in_any_direction_in_km/s": 7.63, "lowest_sound_speed_in_any_direction_in_km/s": 3.23, "acoustic_impedance_of_a_polycrystal_in_MRayl": 17.7, "Debye_temperature_from_the_elastic_constants_in_K": 661, "least_lattice_thermal_conductivity_at_300_K_by_Cahill's_model_in_W/(m_K)": 1.55, "lattice_thermal_conductivity_at_300_K_by_Slack's_formula_in_W/(m_K)": 26.0}, "structure": {"cell": {"a": 4.083}, "sites": [["Li", "4a", 0, 0, 0], ["F", "4b", 0.5, 0.5, 0.5]], "relaxed_in": "BLYP", "starting_structure": "a measured one from the Crystallography Open Database"}, "notes_on_the_results": {"notes": ["Sound, from the elastic constants by the DFT code's BLYP: in a polycrystal 7.01 km/s lengthwise and 4.15 in shear, from a bulk modulus of 66.3 GPa, a shear modulus of 43.5 GPa and a density of 2.53 g/cm³. Its acoustic impedance is 17.7 MRayl.", "The three waves' speeds in km/s are 6.34, 4.90 and 4.90 along a. Over all directions they range from 3.23 to 7.63.", "Debye temperature: 661 K, from a mean speed of 4.53 km/s, which is over the single crystal's directions and weights the slowest waves most.", "Cahill's model gives 1.55 W/(m K) at 300 K for the conductivity that its lattice would have as a glass, which is roughly the least that it could have.", "Slack's formula gives 26 W/(m K) at 300 K, for 2 atoms in the primitive cell and a Grüneisen parameter of 1.41, which is only guessed from Poisson's ratio, 0.23. No scattering of phonons was calculated."]}, "run_times": {"this_calculation": ["BLYP relaxation in a fixed cell for the elastic constants, 2 runs (2 atoms, 10×10×10 k-mesh, 1 step): 1 s each on 4 vCPUs (Intel Xeon)."]}}